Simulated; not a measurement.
{"formula": "NaSi2N3", "space_group": "Cmc2_1", "property": "elastic stiffness", "method": {"name": "r²SCAN, from the stresses under strains of about 1% with the atoms relaxed, at 0 K", "program": "dft", "known_error": "In our tests of r²SCAN on semiconductors and insulators without moments, the bulk modulus was typically 6% from the measured one (167 crystals), and the shear modulus 4%, mostly too high (57)."}, "notes": ["The constants are the independent ones, in Voigt's notation, with x along a and y in the plane of a and b.", "The first three moduli are a polycrystal's, as Hill's means of Reuss's and Voigt's bounds, and they give the sound speeds and the Debye temperature. The hydrostatic bulk modulus is a single crystal's, in the limit of zero pressure. The minimum conductivity is Cahill's estimate of what vibrations alone would carry in the same solid fully disordered, at high temperature, and isn't the crystal's.", "An elastically stable crystal can still have unstable vibrations.", "The remaining notes are on the crystal's structure and ground state.", "The gap in r²SCAN is typically 20 to 30% too narrow, by our tests."], "values": {"bulk_modulus_GPa": 200, "shear_modulus_GPa": 125, "young_modulus_GPa": 311, "poisson_ratio": 0.24, "elastically_stable": true, "elastic_constants_GPa": {"C11": 461, "C12": 133, "C13": 71.2, "C22": 358, "C23": 93.7, "C33": 398, "C44": 142, "C55": 96.5, "C66": 98.5}, "density_g_per_cm3": 3.18, "hydrostatic_bulk_modulus_GPa": 199, "bulk_modulus_bounds_GPa": [199, 201], "shear_modulus_bounds_GPa": [122, 129], "universal_anisotropy_index": 0.29, "bulk_over_shear_modulus": 1.6, "young_moduli_along_x_y_z_GPa": [408, 306, 370], "linear_compressibilities_along_x_y_z_per_TPa": [1.37, 1.8, 1.84], "longitudinal_sound_speed_km_per_s": 10.7, "transverse_sound_speed_km_per_s": 6.27, "mean_sound_speed_km_per_s": 6.96, "debye_temperature_K": 945, "minimum_lattice_thermal_conductivity_W_per_m_K": 2.7}, "structure": {"cell": {"a": 9.453, "b": 5.489, "c": 4.875}, "sites": [["Na", "4a", 0, 0.1638, 0], ["Si", "8b", 0.1708, 0.3462, 0.4728], ["N", "4a", 0, 0.2735, 0.5152], ["N", "8b", 0.2192, 0.3747, 0.1253]], "relaxed_in": "r²SCAN", "starting_structure": "a calculated one from the Materials Project"}, "ground_state": {"method": "r²SCAN", "program": "dft", "energy_above_hull_meV_per_atom": 0, "magnetic_order": "none"}, "run_times": {"this_property": ["r²SCAN relaxation in a fixed cell for the elastic constants, 5 runs (12 atoms, 160 k-points): from 16 s to 45 s (both of those: 4 steps) on 4 vCPUs, summing to 2.1 min.", "r²SCAN relaxation in a fixed cell for the elastic constants, 2 runs (12 atoms, 160 k-points): 3 s (2 steps) and 3 s (5 steps) on one H100 GPU.", "Together these used 8.6 vCPU-minutes and 6 s of an H100."]}}